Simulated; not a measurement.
{"series": "Added Cl atoms in amorphous Ga–Zn oxide (Ga:Zn = 5:1)", "what_changes": "the site", "about": "These values are gathered from the members' own records, and the series may have further members that aren't given here. A pair of members is compared in the methods that have both. The methods disagree on it if two put it in opposite orders, each by more than any stated margin, and it's otherwise too close to tell if one is within that margin. Signs are counted likewise. A percentage is null where the mean size is within the margin. Agreement between methods doesn't show that they're right.", "quantities": [{"quantity": "the formation energy at charge −1, in eV", "methods_and_checks": ["Plane-wave PAW DFT in our DFT code, in periodic amorphous cells of about 72 metal atoms that a learned potential quenched and r²SCAN relaxed. r²SCAN found the structures, and the hybrids are single points there. DD-PBE0 has 1/ε∞ of exact exchange, and HISS is a double range-separated hybrid. Each site is an O that was chosen at random, apart from its cell's others. \"HSE06, relaxed\" is no single point, but has each structure converged again in HSE06. At each charge DFT relaxed starting structures about the site. Where a first round of those gave a form of the wanted sort, with an even number of electrons, a learned potential proposed more. The lowest form of that sort was taken, which needn't be the lowest in the cell. Where hops were searched, it then settled, step by step, into any lower minimum that it reaches with its charge kept, either over less than 0.2 eV or, if that minimum is no hop away, by a way no higher than its lowest hop. The film wasn't annealed about it. Only the ion Cl⁻ was searched, between the film's atoms or in the place of an O that it pushes out. The first starts lay within about 3.5 Å of the chosen O, and were followed wherever they relaxed to. A formation energy has the Fermi level at the same method's conduction edge, counts Cl from ½Cl₂ at rest, and has Kumagai and Oba's correction for a charge's images. A site that has no such form, as one that traps nothing, has no value. At 30 sites of ten such defects in three compositions, r²SCAN's search was repeated with up to twice the starts and other random shakes. Of their 55 forms, 51 kept their energy within 0.05 eV. The other four differed by 0.3 to 0.5 eV (20 to 35% of r²SCAN's mean gap), two each way, so a search can miss a lower form. In cells four times as large, relaxed again in r²SCAN at the lower cutoff and with no new search, 55 formation energies moved by 0.13 eV, and 39 levels by 0.12 (root mean squares; both about 9% of that gap). Those of charged added O, of two holes and of two trapped electrons moved by up to 0.5. At the same structures, 16 r²SCAN levels differed in VASP by 0.04 eV, and 47 formation energies by 0.08 (root mean squares; 3 and 6% of that gap). No energy or level of this defect in an amorphous film was compared with a measurement, so those and their trends with composition are unchecked. In crystals, the enthalpies of making ZnCl₂, GaCl₃ and InCl₃ from their metals' oxides and Cl₂, with O₂ given off, were compared with measured ones, at 298 K and with r²SCAN's harmonic modes. HSE06's were 0.06 eV off for each Cl (a root mean square; 25% of these small enthalpies), within our bar of 0.2 eV, r²SCAN's 28%, DD-PBE0's 24% and HISS's 9%. HSE06's changes between metals were off by 12% of the measured changes, within our bar of 50%. None has dispersion, which would lower these open crystals, so errors may cancel there. HSE06's gap of amorphous InGaZnO₄ is 21% under measured ones, and DD-PBE0's and HISS's are 8 to 9% over."], "members": [{"member": "cell 1, site 151", "note": "Its own metals are Ga2.", "r²SCAN": -1.08, "HSE06": -1.0, "DD-PBE0": -1.67, "HSE06, relaxed": -1.02}, {"member": "cell 2, site 108", "note": "Its own metals are Ga2Zn.", "r²SCAN": -1.44, "HSE06": -1.33, "DD-PBE0": -1.91, "HSE06, relaxed": -1.35}, {"member": "cell 3, site 162", "note": "Its own metals are Ga.", "r²SCAN": -1.68, "HSE06": -1.6, "DD-PBE0": -2.25, "HSE06, relaxed": -1.62}, {"member": "cell 4, site 169", "note": "Its own metals are Ga2.", "r²SCAN": -1.1, "HSE06": -1.01, "DD-PBE0": -1.63, "HSE06, relaxed": -1.03}, {"member": "cell 5, site 133", "note": "Its own metals are GaZn.", "r²SCAN": -1.03, "HSE06": -0.94, "DD-PBE0": -1.58, "HSE06, relaxed": -0.97}, {"member": "cell 6, site 113", "note": "Its own metals are GaZn.", "r²SCAN": -1.05, "HSE06": -0.89, "DD-PBE0": -1.48, "HSE06, relaxed": -0.92}, {"member": "cell 7, site 93", "note": "Its own metals are Zn2. A form of it settled lower while its hops were searched.", "r²SCAN": -1.24, "HSE06": -1.16, "DD-PBE0": -1.83, "HSE06, relaxed": -1.18}, {"member": "cell 8, site 132", "note": "Its own metals are GaZn2.", "r²SCAN": -1.16, "HSE06": -1.11, "DD-PBE0": -1.77, "HSE06, relaxed": -1.13}], "agreement": {"margin": 0.05, "all methods": {"on_each_member's_sign": {"agree": 8, "disagree": 0}, "on_each_pair's_order": {"agree": 19, "disagree": 1, "too_close_to_tell": 8}}, "HSE06 against r²SCAN": {"on_each_member's_sign": {"agree": 8, "disagree": 0}, "on_each_pair's_order": {"agree": 22, "disagree": 0, "too_close_to_tell": 6}, "mean_difference": 0.0925, "mean_absolute_difference_as_percent_of_the_mean_size": 7.6, "mean_absolute_difference_in_changes_between_members_as_percent_of_their_mean_size": 13.6}, "DD-PBE0 against r²SCAN": {"on_each_member's_sign": {"agree": 8, "disagree": 0}, "on_each_pair's_order": {"agree": 22, "disagree": 0, "too_close_to_tell": 6}, "mean_difference": -0.542, "mean_absolute_difference_as_percent_of_the_mean_size": 44.4, "mean_absolute_difference_in_changes_between_members_as_percent_of_their_mean_size": 29.3}, "HSE06, relaxed against r²SCAN": {"on_each_member's_sign": {"agree": 8, "disagree": 0}, "on_each_pair's_order": {"agree": 22, "disagree": 0, "too_close_to_tell": 6}, "mean_difference": 0.07, "mean_absolute_difference_as_percent_of_the_mean_size": 5.7, "mean_absolute_difference_in_changes_between_members_as_percent_of_their_mean_size": 12.5}}}, {"quantity": "the barrier of the lowest hop found at charge −1 (Cl moves to another place), in eV"}]}